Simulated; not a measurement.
{"formula": "CaEu2B10O19", "space_group": "C2", "property": "magnetic ground state among collinear orders", "method": {"name": "r²SCAN", "program": "dft", "known_error": "On compounds whose moments are Eu's in our tests, it told rightly whether a magnet has a net moment or is an antiferromagnet in 40 of 65, gave a net moment to 25 of the 51 antiferromagnets, and gave moments to all 6 that have no magnetic order. Its competing phases and elements may have used any of our builds. Put on one zero, their energies agreed within 0.13 meV per atom in nine of ten, but about one magnetic run in fifty ended in another state."}, "notes": ["The moments are spins alone, and a site's is that within a sphere whose radius is about 0.4 of its atom's shortest bond.", "A label such as O1 counts that element's sites, in the structure's order.", "r²SCAN puts Eu's filled 4f levels too high, which narrows the gap of a compound of divalent Eu or closes it, and its volume can be 5% too small. It also binds trivalent Eu too weakly, by about 0.6 eV for each Eu atom beyond its usual error, in our test against measurement.", "Beside the open 4f shell of trivalent Ce, Eu or Yb, the gap in r²SCAN usually opens at the 4f levels, and was 4 to 8 times too narrow in our tests on five oxides."], "caution": "Some of these results are doubtful; see the notes after them.", "values": {"magnetic_order": "ferromagnetic", "kind_of_order_is_decided_in_this_method": false, "net_moment_μB_per_formula_unit": 12.0, "magnetisation_T": 0.44, "site_moments_μB": {"Eu": 5.96, "O1": -0.05, "O9": -0.04}, "list_of_orders": [{"order": "parallel spins", "energy_meV_per_magnetic_atom": 0}, {"order": "spins opposed in none of the Eu–Eu pairs at 4.25 Å, none at 4.65 Å and all at 7.39 Å", "energy_meV_per_magnetic_atom": 0.6}, {"order": "spins opposed in none of the Eu–Eu pairs at 4.25 Å, all at 4.65 Å and all at 7.39 Å", "energy_meV_per_magnetic_atom": 0.6}, {"order": "spins opposed in none of the Eu–Eu pairs at 4.25 Å, all at 4.65 Å and none at 7.39 Å", "energy_meV_per_magnetic_atom": 1.0}, {"order": "spins opposed in all of the Eu–Eu pairs at 4.25 Å, none at 4.65 Å and all at 7.39 Å", "energy_meV_per_magnetic_atom": 1.3}]}, "structure": {"cell": {"a": 10.896, "b": 6.51, "c": 9.016, "beta": 91.77}, "sites": [["Ca", "2a", 0, 0.0059, 0], ["Eu", "4c", 0.1577, 0.182, 0.6434], ["B", "4c", 0.0424, 0.5114, 0.3416], ["B", "4c", 0.0726, 0.8811, 0.3745], ["B", "4c", 0.1109, 0.7502, 0.7708], ["B", "4c", 0.1768, 0.2029, 0.2952], ["B", "4c", 0.2336, 0.2119, 0.0271], ["O", "2b", 0, 0.9555, 0.5], ["O", "4c", 0.0106, 0.899, 0.7549], ["O", "4c", 0.0735, 0.31, 0.3715], ["O", "4c", 0.0701, 0.5422, 0.7211], ["O", "4c", 0.1178, 0.6663, 0.3884], ["O", "4c", 0.147, 0.1897, 0.1363], ["O", "4c", 0.1455, 0.7438, 0.9297], ["O", "4c", 0.1842, 0.0021, 0.3678], ["O", "4c", 0.1936, 0.1941, 0.8853], ["O", "4c", 0.212, 0.8205, 0.6812]], "relaxed_in": "r²SCAN", "starting_structure": "a guess, made by putting other elements into another crystal's structure, and relaxing or resizing it with learned potentials"}, "ground_state": {"method": "r²SCAN", "program": "dft", "energy_above_hull_meV_per_atom": 3}, "notes_on_the_results": {"notes": ["By their coarse meshes of k-points, the list's energies can be several meV off.", "Its Eu has a moment of about 6 μB, which marks it as trivalent, or nearly so. The real trivalent ion has no moment in its ground state, since its orbital moment, which is left out here, cancels its spin. r²SCAN also puts its one empty majority-spin 4f level at or just above the Fermi level, which closes any real gap or makes it far too narrow.", "The magnetic order is undecided, since the lowest states are too close to rank with confidence. One of them has opposed spins and no net moment, and the values are for another.", "This is the lowest state found from nine collinear starts. The list's distances and energies, per Eu, are from rougher runs with fewer k-points, on the structure relaxed from parallel spins. With the two compared states relaxed and with the full k-points, the best other state lies 0.5 meV per Eu higher. The gap depends on the order: in r²SCAN and on the same k-points, another state, with opposed spins and no net moment, has a gap that is 0.07 eV wider. The list leaves out further states, from +1.3 up."]}}